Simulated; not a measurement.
{"formula": "Pu(HF2)F3", "space_group": "C2/c", "property": "band gap", "method": {"name": "HSE06, without phonons or spin–orbit coupling", "program": "dft", "known_error": "We have no test on such magnets, and in our tests on four magnetic dioxides of actinides HSE06 missed the measured gap by 0.3 eV on average."}, "notes": ["Spin–orbit coupling, which is left out, splits a partly filled f shell, and may change this gap markedly.", "Coordinates of k are in the reciprocal axes of the conventional cell.", "The remaining notes are on the crystal's structure and ground state.", "A partly filled 5f shell has several states in r²SCAN, and a calculation can end in one that is up to 0.1 eV per atom above the lowest, with another gap and another ranking of the magnetic orders.", "r²SCAN puts the filled 5f levels of plutonium too high and the empty ones too low, so the real gap may be much wider than r²SCAN's, as it was by 1.5 to 2 eV in our tests of three dioxides.", "r²SCAN+rVV10 can choose the wrong magnetic order, or give one to a crystal that really has none."], "caution": "The crystal's structure or ground state is in some doubt; see the notes after the results.", "structure": {"cell": {"a": 7.234, "b": 6.722, "c": 8.554, "beta": 111.32}, "sites": [["Pu", "4c", 0.25, 0.25, 0], ["H", "4e", 0, 0.1626, 0.25], ["F", "4e", 0, 0.7617, 0.25], ["F", "8f", 0.0851, 0.1522, 0.1623], ["F", "8f", 0.1856, 0.4552, 0.5068]], "relaxed_in": "r²SCAN+rVV10", "starting_structure": "a calculated one from the Alexandria database"}, "values": {"band_gap_eV": 3.92, "gap_type": "indirect, but nearly direct", "valence_top_at": "zone-boundary point k = (0.5, 0.5, −0.5)", "conduction_bottom_at": "zone-boundary point k = (0.5, 0.5, 0)", "least_direct_gap_eV": 3.94, "least_direct_gap_at": "zone-boundary point k = (0.5, 0.5, 0)", "band_gap_with_spin_orbit_eV": null}, "ground_state": {"method": "r²SCAN+rVV10", "program": "dft", "energy_above_hull_meV_per_atom": 145, "band_gap_eV": 1.48, "band_gap_with_spin_orbit_eV": 1.45, "magnetic_order": "antiferromagnetic"}, "notes_on_the_results": {"notes": ["HSE06 with spin–orbit coupling isn't set up here for magnets. The change that the coupling makes in r²SCAN+rVV10 would leave a gap of 3.89 eV, but what it does to this partly filled shell there needn't hold in HSE06.", "The remaining notes are on the crystal's structure and ground state.", "Started from a learned potential's guess instead, DFT relaxes the crystal into another form, with space group C2/m and 10.84 Å³ per atom, which is 80 meV per atom lower, and which the energy above the hull doesn't count.", "The ground state's moments on plutonium are the spins alone, without the orbital moments that spin–orbit coupling brings. The real moments on plutonium, and their order, may be quite different, or they may vanish."]}, "run_times": {"this_property": ["HSE06 single point with band energies, 2 runs (14 atoms, 45 k-points, spin-polarised): 5.4 min (bands at 7 k-points) and 7.8 min (bands at 5 k-points) on 16 vCPUs (Intel Xeon).", "PBEsol+U single point, 2 runs (14 atoms, 18 k-points, spin-polarised): 13 to 20 s each on 4 vCPUs (Intel Xeon).", "PBEsol+U search for the lowest filling of the orbitals (14 atoms, 18 k-points, spin-polarised, light settings): 45 s on 4 vCPUs (Intel Xeon).", "Together these used 3.6 vCPU-hours."]}}